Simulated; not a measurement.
{"formula": "CaMoO4", "space_group": "C2/m", "property": "effective masses", "method": {"name": "r²SCAN without spin–orbit coupling or phonons, as the bare bands' conductivity masses, averaged over each edge's carriers at 300 K", "program": "The DFT code and BoltzTraP2 26.3.1", "known_error": "We have no test on bands as narrow as its holes', whose masses depend strongly on the functional, and whose real carriers often hop as small polarons, while in our tests the electrons' masses of 12 semiconductors were 8% off HSE06's."}, "notes": ["A carrier's mass is the harmonic mean over directions.", "The distance to the next band is the least at one k-point, among the states within 0.1 eV of the edge.", "A density-of-states mass gives the effective density of states at 300 K, and can lie under the conductivity mass where a band isn't parabolic.", "Values are capped at 50 mₑ. A heavier mass is only rough, and the interpolation's noise can make it far too light.", "The remaining notes are on the crystal's structure and ground state.", "In a wide-gap oxide of Ti, V, Nb, Ta, Mo or W, the gap in r²SCAN is typically 0 to 15% below the measured edge of absorption, by our tests."], "caution": "The crystal's structure or ground state is in some doubt; see the notes after the results.", "structure": {"cell": {"a": 10.997, "b": 10.059, "c": 7.465, "beta": 103.58}, "sites": [["Ca", "4g", 0, 0.1879, 0], ["Ca", "4i", 0.2117, 0, 0.3663], ["Mo", "4h", 0, 0.25, 0.5], ["Mo", "4i", 0.2684, 0, 0.9029], ["O", "4i", 0.1453, 0, 0.0316], ["O", "4i", 0.202, 0, 0.6658], ["O", "8j", 0.0445, 0.1551, 0.3218], ["O", "8j", 0.1272, 0.3491, 0.6037], ["O", "8j", 0.1418, 0.3566, 0.0397]], "relaxed_in": "r²SCAN", "starting_structure": "a guess, made by putting other elements into another crystal's structure, and relaxing or resizing it with learned potentials"}, "values": {"electron_mass_mₑ": 2.5, "electron_masses_by_direction_mₑ": {"along b": 2.0, "at 17° from a": 2.2, "at 17° from the normal to the ab plane": 3.8}, "electron_density_of_states_mass_mₑ": 2.4, "effective_density_of_conduction_states_at_300_K_per_cm3": 9.3e+19, "conduction_bottom_at": "Γ", "distance_to_the_next_conduction_band_eV": 0.12, "hole_mass_mₑ": 22, "hole_masses_by_direction_mₑ": {"along b": 12, "at 6° from a": 25, "at 6° from the normal to the ab plane": "over 50"}, "hole_density_of_states_mass_mₑ": 14, "effective_density_of_valence_states_at_300_K_per_cm3": 1.4e+21, "valence_top_at": "Γ", "distance_to_the_next_valence_band_eV": 0.0}, "ground_state": {"method": "r²SCAN", "program": "dft", "energy_above_hull_meV_per_atom": 70, "magnetic_order": "none"}, "notes_on_the_results": {"notes": ["Holes, whose edge lies at Γ: 11.5 mₑ along b, 25.1 at 6° from a and 110 at 6° from the normal to the ab plane, with a harmonic mean of 22.1. Their density-of-states mass, with all bands and valleys, is 14.5 mₑ. At the edge's own wavevector, the next band lies 0.20 eV lower. Among the states within 0.1 eV of the edge, that vertical distance falls to zero.", "The remaining notes are on the crystal's structure and ground state.", "The crystal lies 70 meV per atom above another structure of this formula, a measured one (COD 1570754) in space group I4_1/a."]}, "run_times": {"this_property": ["r²SCAN single point with band energies, 4 runs (24 atoms, 24 k-points): from 11 s (bands at 44 k-points) to 39 s (bands at 320 k-points) on 16 vCPUs (AMD EPYC), summing to 1.9 min.", "BoltzTraP2, band interpolation and Boltzmann transport (24 atoms, 15 bands, 264 irreducible k-points): 9 s on 4 vCPUs (AMD EPYC).", "Together these used 31 vCPU-minutes."]}}